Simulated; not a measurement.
{"formula": "Ba8Pt3Au2", "space_group": "C2/m", "property": "plasma frequency and Fermi velocity", "method": {"name": "r²SCAN", "program": "The DFT code and BoltzTraP2 26.3.1", "known_error": "In our tests on 28 metals, its plasma frequencies missed the measured ones by 13% in the median and were mostly too high, most of all in the magnets Fe and FeSn, at 1.7 and 2.6 times the measured."}, "notes": ["BoltzTraP2 interpolated the bands from 2112 irreducible k-points. The sums over the Fermi surface are at 300 K, without spin–orbit coupling. The plasma frequency is Drude's, unscreened. All electrons are taken to have one mean free path λ, which isn't calculated. Correlations that make electrons heavier are left out."], "structure": {"cell": {"a": 16.749, "b": 9.058, "c": 7.79, "beta": 109.49}, "sites": [["Ba", "4i", 0.1081, 0, 0.4165], ["Ba", "4i", 0.3893, 0, 0.5869], ["Ba", "8j", 0.1164, 0.2355, 0.9087], ["Pt", "2a", 0, 0, 0], ["Pt", "4h", 0, 0.2556, 0.5], ["Au", "4i", 0.257, 0, 0.8354]], "relaxed_in": "r²SCAN", "starting_structure": "a calculated one from the Alexandria database"}, "values": {"plasma_frequency_eV": 1.55, "rms_fermi_velocity_1e5_m_per_s": 2.83, "resistivity_times_mean_free_path_1e-16_ohm_m2": 61.8, "lowest_plasma_frequency_eV": 1.28, "highest_plasma_frequency_eV": 1.78, "resistivity_times_mean_free_path_along_best_axis_1e-16_ohm_m2": 49.3, "resistivity_times_mean_free_path_along_worst_axis_1e-16_ohm_m2": 87.2}, "ground_state": {"method": "r²SCAN", "program": "dft", "energy_above_hull_meV_per_atom": 37, "magnetic_order": "none"}, "notes_on_the_results": {"notes": ["The plasma frequency is 1.78 eV along b, 1.56 at 17° from the normal to the ab plane and 1.28 at 17° from a, with a root mean square of 1.55. On their own k-mesh, these sums have 0.49 states per eV and atom at the Fermi level.", "The resistivity times λ is 49.3 × 10⁻¹⁶ Ω m² along b, 59.6 at 22° from the normal to the ab plane and 87.2 at 2° from [10−1], with a harmonic mean of 61.8."]}, "run_times": {"this_property": ["r²SCAN single point with band energies, 10 runs (13 atoms, 100 k-points): from 17 s (bands at 42 k-points) to 1.9 min (bands at 1,056 k-points) on 16 vCPUs (AMD EPYC), summing to 11 min.", "BoltzTraP2, band interpolation and Boltzmann transport, 5 runs (13 atoms, 7 bands): from 3 s (42 irreducible k-points) to 26 s (2,112 irreducible k-points) on 4 vCPUs (AMD EPYC), summing to 40 s.", "Together these used 2.9 vCPU-hours."]}}